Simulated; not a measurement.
{"formula": "CsCeCoS3", "space_group": "Cmcm", "property": "orbital make-up of the electronic states", "method": {"name": "r²SCAN+rVV10, with Löwdin's projections of the states", "program": "our DFT code", "known_error": "In our tests on 61 crystals, our DFT code and VASP agreed within 0.05 eV on a centre and 1 point on a share nine times in ten, but another choice of orbitals often changes a share by 10 to 60% of itself, and typically moves a centre by 0.1 eV, or by 0.3 for an early metal's d and 0.7 for a metal's p."}, "notes": ["Our DFT code projects the states on free atoms' orbitals, made orthogonal by Löwdin's method, and our own script averages over energy, so counts and shares are approximate.", "A shell's centre is the mean energy of the middle 80% of its filled states, over all its element's atoms, and its marks are the means around their 10% and 90% points. Its count includes its share of the bonds, so a formally empty shell has one too.", "Energies are from the Fermi level, and states are counted down to −12 eV, or −17 for Cs 5p, Ce 5d and S 3p. A shell may have gaps between its marks, so its centre is a mean and needn't be a level. Weight in a distant band can pull a mark far out, and the centre too.", "Densities of states are of both spins, and are converged to about 5%, except beside narrow peaks and in dips. Those at the Fermi level are averaged over about 0.1 eV, so beside a steep edge they take in its tail.", "The empty d shell of Cs isn't projected on, though those of Ca, Sr and Ba are. So the other atoms' figures take in part of that weight, and can read up to about a fifth higher than they would beside one of those three.", "The rest of the states lies in shells that aren't named, such as most elements' outer s, or in no orbital, as between the atoms. Most metals' empty p shells aren't projected on, so their neighbours' counts and shares take in part of that weight.", "The d shell of Ce is wide enough to take in part of the neighbours' states, so its weight in the filled states and at the Fermi level can be too high.", "These states are calculated without spin–orbit coupling, which would split Ce 4f and Cs 5p.", "The remaining notes are on the crystal's structure and ground state.", "r²SCAN leaves the 4f electron of trivalent Ce at the Fermi level, which can make an insulator a metal. A partly filled 4f shell has several states in r²SCAN, and a calculation can end in one that is up to 0.1 eV per atom above the lowest.", "Without a U, r²SCAN+rVV10 can turn an insulating sulfide or selenide with moments into a metal, as r²SCAN did GaV₄S₈ in our tests, though most such metals had no gap in HSE06 either.", "r²SCAN+rVV10 can give a metal moments that are too large, or that the real one lacks, and can choose the wrong order."], "values": {"filled_shells": {"Cs 5p": {"electrons_per_atom": 6.0, "centre_eV": -8.87, "lower_mark_eV": -9.2, "upper_mark_eV": -8.5}, "Ce 5d": {"electrons_per_atom": 2.1, "centre_eV": null, "lower_mark_eV": null, "upper_mark_eV": -1.7}, "Ce 4f": {"electrons_per_atom": 1.1, "centre_eV": -0.86, "lower_mark_eV": -2.9, "upper_mark_eV": -0.1}, "Co 3d": {"electrons_per_atom": 7.5, "centre_eV": -2.85, "lower_mark_eV": -4.7, "upper_mark_eV": -1.0}, "S 3p": {"electrons_per_atom": 4.8, "centre_eV": -3.19, "lower_mark_eV": -4.7, "upper_mark_eV": -1.6}}, "states_at_the_fermi_level_per_eV_per_atom": 0.36, "mean_states_per_eV_per_atom_in_ranges_from_the_fermi_level": {"−1.5 to 0 eV": 0.49, "−0.3 to 0 eV": 0.41, "0 to 0.3 eV": 0.41, "0 to 1.5 eV": 1.46}, "shares_at_the_fermi_level_percent": {"Ce 4f": 82, "Co 3d": 12, "S 3p": 3, "Ce 5d": 2, "the rest": 1}, "states_at_the_fermi_level_per_eV_per_atom_of_its_element": {"Ce 5d": 0.04, "Ce 4f": 1.79, "Co 3d": 0.25, "S 3p": 0.019}}, "structure": {"cell": {"a": 4.037, "b": 15.207, "c": 10.627}, "sites": [["Cs", "4c", 0, 0.2641, 0.25], ["Ce", "4a", 0, 0, 0], ["Co", "4c", 0, 0.5372, 0.25], ["S", "4c", 0, 0.9505, 0.25], ["S", "8f", 0, 0.3833, 0.5684]], "relaxed_in": "r²SCAN+rVV10", "starting_structure": "a calculated one from the Alexandria database"}, "ground_state": {"method": "r²SCAN+rVV10", "program": "our DFT code", "energy_above_hull_meV_per_atom": 0, "magnetic_order": "ferrimagnetic"}, "notes_on_the_results": {"notes": ["Part of Ce 5d lies far down, among the s bands, which pull its lower mark down to −12.9 eV, and can pull its centre too, which comes out at −4.51 eV, so neither is given as a value.", "Within 1.5 eV of the Fermi level the density of states, per eV and atom and averaged over about 0.1 eV, is highest (3.11) at +1.15 eV. Within 1.5 eV of the Fermi level it is lowest (0.056) at −0.65 eV."]}, "run_times": {"this_property": ["Our DFT code, r²SCAN+rVV10 single point with density of states (12 atoms, 324 k-points, 2,023-point k-mesh for the density of states, spin-polarised): 5.1 min on 16 vCPUs (Intel Xeon)."]}}